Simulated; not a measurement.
{"step": "AlH3(N(CH3)3)* → AlH3* + N(CH3)3*", "covered_by": "F*, 12 in the cell, or 11.9 a nm²", "face": "RhAl(110)", "about": "Part of a network of reactions for the thermal atomic layer deposition of RhAl on itself. The slab was cut from the crystal at rev-vdW-DF2's lattice (a = 2.990 Å), and is 6.4 Å thick, with its lowest 50% of atoms held and Al and Rh outermost. In rev-vdW-DF2 it had the lowest surface energy of 8 endings of 5 low-index faces that aren't polar, each in its smallest cell, at chemical potentials midway between those of the film's equilibria with its two neighbouring solids. In rev-vdW-DF2's tests of this slab with Cl, CO and an adatom, a finer k-mesh than the energies' moved an energy of adsorption by up to 0.04 eV (2.3%), a wider cell (where the site was the same) by 0.009 eV (0.5%), and more held layers by 0.06 eV (3.7%), where the percentages are of those energies' mean size.", "method": "Plane-wave PAW DFT in our DFT code. rev-vdW-DF2 made the structures and vibrations, from starts that learned potentials proposed, and r²SCAN+rVV10, optB88-vdW and RPBE are single points on those structures. optB88-vdW is close kin to rev-vdW-DF2, so their agreement shows little. RPBE has no dispersion, so it binds large fragments too weakly, to the slab and to each other. A star marks what is adsorbed. Energies are electronic, with no zero-point energy unless they say so. PET-MAD ran with D3 dispersion. The slab is Al32Rh32, with its lowest 32 atoms held, in a cell of 1.01 nm² by 25 Å, with a dipole correction. Its k-mesh is 2×2 shifted for structures and 3×3 for energies, which are extrapolated from a Gaussian smearing of 0.2 eV. Each energy had a search for lower electronic states. rev-vdW-DF2's also tested for a magnet, and the other methods have spin only where it found one. In a bond or a structure the slab's atoms are marked (s) and the layer's (l), and z is from the slab's highest atom under the layer alone. Atoms count as bonded within 1.22 times the sum of their covalent radii plus 0.1 Å, and hollows of different stacking aren't told apart. Wavenumbers are with the slab held still, so by the reduced mass the stretch of a bond to one of its atoms is too low, by up to about half where that atom is much the lighter. The layer is held still too, so the stretch of a heavy atom's bond to one of its light atoms can be several times too low. The layer's copies are spectators, and whatever the equation names is added to them. Every structure has that same count, which stay whole on the slab but are arranged anew, and its energy is taken against the layer alone, as its own search arranged it, which needn't be the lowest way. What is added can squeeze the spectators into the rest of a small cell, which can cost more than on a wide face at this coverage. Only a metal atom that is added, bare or in a complex, may bond to spectators, and not if one of its ligands is their like. Any other bond to one counts as another species, and so as another step. Whether such a layer would form, or last at a process's temperature, isn't tested here. Each reactant and product is at its lowest found, in a cell of its own with the whole layer. But AlH3(N(CH3)3)* was sought by landing the free molecule, so a lower form may lie behind a barrier. A path may pass through such a form, and the values still count from the given one.", "the_layer_alone_in_rev-vdW-DF2": {"copies_by_their_bonds": {"F to 2 Al": 6, "F to 1 Al and 1 Rh": 4, "F to 1 Al": 2}, "it_rebuilds_the_face": "It moves atoms of the slab by up to about 1.8 Å."}, "search": "The learned potential PET-MAD began 36 scans and 80 guesses with the bonds half made, tried tops in 64 further arrangements of the spectators, and refined the lowest.", "known_errors": ["Against 15 barriers of small molecules on Ru, Rh, Ir and NiAl, derived from measurements (three are those of functionals that match molecular beams, one of them RPBE), the mean absolute error was 0.41 eV (46% of the mean size) in rev-vdW-DF2, 0.50 (55%) in r²SCAN+rVV10, 0.35 (39%) in optB88-vdW and 0.16 (18%) in RPBE. On average rev-vdW-DF2 put the 7 from the gas 0.56 eV (77%) too low, the 5 splittings on the surface 0.29 eV (31%) too low and the 3 recombinations 0.28 eV (22%) too high. In rev-vdW-DF2, 29 differences between them of over 0.2 eV (0.87 on average) were 58% off, and 86% had the right sign. So rev-vdW-DF2 missed our pass mark (0.2 eV and 25%, with differences under 50% off and 85% right in sign). RPBE met it. Trends between faces are barely tested. No measured case had a halogen, a precursor or a large ligand, or was on Mo or a silicide.", "In all 26 whole reactions that were checked against tabulated enthalpies (of metal halides, carbonyls and RuO₄), all four methods put the way from the gaseous precursor to the film too far uphill, by a mean 1.6 to 1.9 eV a molecule (47% to 57% of the mean size). Their spread doesn't show this error, and how it's shared among the steps is unknown.", "That check is of clean faces. Among spectators only two values were checked, water's binding among O on Ru and CO's barrier to burning among O on Rh (with 0.44 of a layer, against the measured 0.5), and the mean absolute error was 0.18 eV (20% of the mean size) in rev-vdW-DF2, 0.33 (37%) in r²SCAN+rVV10, 0.18 (21%) in optB88-vdW and 0.27 (30%) in RPBE. These are too few for a pass.", "A lower arrangement may exist. A fragment that is no step's reactant has seldom had such a start.", "Of 161 random states and tops on covered faces, a search twice as long from another seed found one lower by over 0.1 eV for 29 (18%), by 1.12 eV at most, and only a higher one for 25. It found one for 1 of the 2 that had none.", "In 14 random cases with no spin in the narrower cells, VASP's r²SCAN+rVV10 gave the saddles' heights over their two ends within 0.008 eV of this program's on average (1.0% of their mean size), and 0.04 eV at worst."], "outcome": "Its barrier is unknown, which doesn't show that the step is slow. DFT converged no saddle on the lowest proposed path, and gave no sound estimate of its top.", "doubts": ["Some of these results are doubtful; see the notes after them."], "notes_on_the_results": {"doubts": ["AlH3(N(CH3)3)*, with the layer, moves an atom of the slab by about 2.37 Å, so it doesn't simply lie on the face as that was cut.", "In rev-vdW-DF2 3 of 5 starts of AlH3(N(CH3)3)* didn't stay as they were. The lowest of those moved an atom of the surface by 2.5 Å, 0.19 eV above the given state.", "On PET-MAD 31 of 112 starts of AlH3(N(CH3)3)* broke up, so it may split where it reaches the slab, as most of those starts put it in a ready hole in the layer. Its state is only the lowest that stayed whole."]}, "run_times": ["a search for a fragment's layers with the learned potential PET-MAD (84 atoms): 1,673 s on 16 vCPUs (AMD EPYC).", "anneals by molecular dynamics, and relaxations with a learned potential, and not DFT (76 atoms): 103 s on one shared H100.", "relaxations with a learned potential, and not DFT (76 atoms): 1 s on one shared H100.", "rev-vdW-DF2 relaxation of a slab in our DFT code, 4 runs (76 atoms): 71 to 104 s each on 16 vCPUs (AMD EPYC).", "rev-vdW-DF2 single point on a slab in our DFT code, with a search for lower electronic states, 3 runs (76 atoms): 27 to 624 s each on 16 vCPUs (AMD EPYC, Intel Xeon).", "a search for a fragment's poses with the learned potential PET-MAD (81 atoms): 670 s on 16 vCPUs (AMD EPYC).", "a search for a step's saddles with the learned potential PET-MAD, 2 runs (81 to 93 atoms): 1,495 to 4,078 s each on 16 vCPUs (Intel Xeon).", "a search for a fragment's poses among spectators with the learned potential PET-MAD (93 atoms): 2,037 s on 16 vCPUs (AMD EPYC).", "rev-vdW-DF2 search for a saddle and its ends in our DFT code, with the learned potential PET-MAD choosing the steps (93 atoms): 1,033 s on 16 vCPUs (Intel Xeon).", "r²SCAN+rVV10 single point on a slab in our DFT code, with a search for lower electronic states (76 atoms): 99 s on 16 vCPUs (AMD EPYC).", "optB88-vdW single point on a slab in our DFT code, with a search for lower electronic states (76 atoms): 38 s on 16 vCPUs (AMD EPYC).", "RPBE single point on a slab in our DFT code, with a search for lower electronic states (76 atoms): 49 s on 16 vCPUs (Intel Xeon).", "rev-vdW-DF2 relaxation of a held top in our DFT code, with the learned potential PET-MAD choosing the steps (93 atoms): 294 s on 16 vCPUs (AMD EPYC)."]}